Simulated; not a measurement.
{"formula": "Ti6SnBi", "space_group": "Pm-3", "property": "plasma frequency and Fermi velocity", "method": {"name": "r²SCAN", "program": "The DFT code and BoltzTraP2 26.3.1", "known_error": "In our tests on 28 metals, its plasma frequencies missed the measured ones by 13% in the median and were mostly too high, most of all in the magnets Fe and FeSn, at 1.7 and 2.6 times the measured."}, "notes": ["BoltzTraP2 interpolated the bands from 568 irreducible k-points. The sums over the Fermi surface are at 300 K, without spin–orbit coupling. The plasma frequency is Drude's, unscreened. All electrons are taken to have one mean free path λ, which isn't calculated. Correlations that make electrons heavier are left out.", "These are the figures of the magnetic order that is given, and can change much with that order.", "The remaining notes are on the crystal's structure and ground state.", "r²SCAN can give a metal moments that are too large, or that the real one lacks, and can choose the wrong order."], "values": {"plasma_frequency_eV": 2.64, "rms_fermi_velocity_1e5_m_per_s": 2.16, "resistivity_times_mean_free_path_1e-16_ohm_m2": 17.9, "spin_polarisation_of_current_percent": 25}, "structure": {"cell": {"a": 5.292}, "sites": [["Ti", "6f", 0.2454, 0, 0.5], ["Sn", "1a", 0, 0, 0], ["Bi", "1b", 0.5, 0.5, 0.5]], "relaxed_in": "r²SCAN", "starting_structure": "a calculated one from the Open Quantum Materials Database"}, "ground_state": {"method": "r²SCAN", "program": "dft", "energy_above_hull_meV_per_atom": 3, "magnetic_order": "ferromagnetic"}, "notes_on_the_results": {"notes": ["The mean plasma frequency is 2.09 eV for the majority spin and 1.62 eV for the minority spin, which add in squares. In these sums the two spins have 0.29 and 0.76 states per eV and atom, with root-mean-square velocities of 3.26 and 1.56 × 10⁵ m/s. With one relaxation time, the current's spin polarisation is 25%, in favour of the majority spin."]}, "run_times": {"this_property": ["r²SCAN single point with band energies, 7 runs (8 atoms, 864 k-points, spin-polarised): from 13 s (bands at 38 k-points) to 25 s (bands at 568 k-points) on 16 vCPUs (AMD EPYC), summing to 2.4 min.", "BoltzTraP2, band interpolation and Boltzmann transport, 4 runs (8 atoms): from 5 s (16 bands, 38 irreducible k-points) to 7 s (17 bands, 568 irreducible k-points) on 4 vCPUs (AMD EPYC), summing to 25 s.", "Together these used 40 vCPU-minutes."]}}